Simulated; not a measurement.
{"formula": "CaPd15Bi4", "space_group": "P4/mmm", "property": "optical response and colour of a metal", "method": {"name": "r²SCAN", "program": "dft", "known_error": "In our tests on 21 metals, its reflectance near 633 nm missed the measured one by 4 percentage points in the median, but by 19 to 28 in copper, TiN and AuAl₂, and in an earlier test by 38 in VN."}, "notes": ["The spectrum is that of independent particles, without local fields or spin–orbit coupling. The free electrons' damping isn't calculated, but taken as 0.1 eV. The transitions between bands are smeared by 0.1 eV, and their lifetimes, which would smooth peaks and dips, are left out.", "A reflectance is a flat surface's at normal incidence, and the colour is that of its mirror reflection in daylight. They and ε are means over polarisations. The film is free-standing and has that mean ε, and the sunlight is AM1.5G. The sphere is far smaller than the wavelength, and a value for a range is a mean over photon energy.", "The lowest plasmon is taken as the first energy at which ε₁ rises through zero with an ε₂ under 2, or under 5 if that zero is sharp."], "structure": {"cell": {"a": 4.108, "c": 20.386}, "sites": [["Ca", "1a", 0, 0, 0], ["Pd", "1c", 0.5, 0.5, 0], ["Pd", "2e", 0, 0.5, 0.5], ["Pd", "2h", 0.5, 0.5, 0.2041], ["Pd", "2h", 0.5, 0.5, 0.4009], ["Pd", "4i", 0, 0.5, 0.1016], ["Pd", "4i", 0, 0.5, 0.3004], ["Bi", "2g", 0, 0, 0.1956], ["Bi", "2g", 0, 0, 0.399]], "relaxed_in": "r²SCAN", "starting_structure": "a calculated one from the Alexandria database"}, "values": {"unscreened_plasma_energy_of_free_electrons_eV": 2.76, "least_unscreened_plasma_energy_over_polarisations_eV": 1.84, "polarisation_of_plasmon_and_onset": "across c", "lowest_plasmon_eV": null, "interband_onset_eV": null, "reflectance_percent": {"450 nm": 62, "550 nm": 64, "633 nm": 66, "650 nm": 66}, "permittivity_at_633_nm": {"ε1": -6.9, "ε2": 37}, "interband_ε2": {"0.5 eV": 85, "0.75 eV": 45, "1 eV": 35, "1.25 eV": 29, "1.5 eV": 28, "2 eV": 34, "3 eV": 12, "5 eV": 6.9}, "plasmonic_quality_−ε1/ε2_at_633_nm": 0.18, "colour_CIELAB": {"L*": 84, "a*": 1, "b*": 2, "C*": 2}, "sunlight_absorbed_by_an_opaque_piece_percent": 38, "daylight_through_a_10_nm_film_percent": 16, "width_of_hyperbolic_range_eV": 0.0, "absorption_of_a_small_sphere_in_water_um2_per_um3": {"400 to 700 nm": 13, "700 to 1350 nm": 4.0}, "mean_interband_ε2_from_800_to_2500_nm": 40}, "ground_state": {"method": "r²SCAN", "program": "dft", "energy_above_hull_meV_per_atom": 18, "magnetic_order": "none"}, "notes_on_the_results": {"notes": ["The free electrons' plasma energy is 2.76 eV (3.1 across c and 1.8 along c). The plasmon is given for light polarised across c, where the crystal conducts best. That polarisation's ε₁ first rises through zero at 0.83 eV, but with an ε₂ of 37 that is too damped to count as a plasmon. That polarisation has no plasmon up to 24 eV.", "Up to 8 eV, the mean ε₂ of the transitions between bands has a local peak of 42 at 1.8 eV. For light polarised across c, the ε₂ of the transitions between bands is already over 1 at 0.3 eV, the lowest energy that is looked at, so no onset is given.", "The absorption of a small sphere of it in water has no strong, clear peak between 0.5 and 5 eV, but rises to 67 μm² per μm³ by 5 eV. The sphere's plasmon needs ε₁ near −3.5 and a small ε₂.", "From 0.83 eV to 1.23 eV, ε₁ is negative for one polarisation and positive for another, and that is the widest of several such stretches. But to count as hyperbolic it has to be larger in size than ε₂ in both, and no such range is 0.05 eV wide. Within that stretch it comes nearest at 1.01 eV, where ε is 5.5 + 34i across c and −6.3 + 39i along c."]}, "run_times": {"this_property": ["r²SCAN single point with independent-particle optics (20 atoms, 256 k-points, 128-point k-mesh for the optics, 358 bands, k·p interpolation between the k-points): 2.9 min on 16 vCPUs (Intel Xeon)."]}}